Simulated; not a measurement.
{"formula": "MoSe2", "space_group": "P6_3/mmc", "property": "an insulator's quasiparticle gap, with spin–orbit coupling", "method": {"name": "G₀W₀ with spin–orbit coupling, starting from the crystal as relaxed in r²SCAN+rVV10", "program": "dft", "run_in": "G₀W₀ with spin–orbit coupling", "as_run": ["G₀W₀ from r²SCAN, by the DFT code, on the structure that r²SCAN+rVV10 relaxed in the DFT code, with the screening's full dependence on frequency and without phonons. Each band edge is then moved as spin–orbit coupling moves it in r²SCAN."], "by_quantity": ["band gap, least direct gap: G₀W₀ from r²SCAN, plus r²SCAN's shift by spin–orbit coupling"], "in_general": "One step of many-body perturbation theory corrects the band edges, usually r²SCAN's. With elements beyond Ni, each then moves as spin–orbit coupling moves it in r²SCAN. Excitons and phonons are left out. On 23 heavy-atom crystals it missed measured gaps by 0.2 eV on average and 0.9 at worst, mostly too wide. Beyond those, CsF's was 0.8 too narrow. Copper's filled d levels make gaps about 1 eV too narrow, probably partly because our basis is incomplete. The DFT code calculates the quasiparticle levels, and r²SCAN's with and without the coupling. Our own scripts extrapolate the first in plane waves and k-points, interpolate them onto the crystal's denser bands, and add the coupling's effect.", "caveats": ["No parameter was fitted to measurement, but r²SCAN is G₀W₀'s usual start here because it came nearest to measured gaps in tests, which may have included this crystal."]}, "notes": ["G₀W₀ from r²SCAN, by the DFT code, on the structure that r²SCAN+rVV10 relaxed in the DFT code, with the screening's full dependence on frequency and without phonons. Each band edge is then moved as spin–orbit coupling moves it in r²SCAN."], "caution": "Some of these results are doubtful; see the notes after them.", "structure": {"cell": {"a": 3.305, "c": 13.092}, "sites": [["Mo", "2c", "1/3", "2/3", 0.25], ["Se", "4f", "1/3", "2/3", 0.6234]], "relaxed_in": "r²SCAN+rVV10", "starting_structure": "a calculated one from the Materials Project"}, "values": {"band_gap_by_G₀W₀_plus_r²SCAN's_shift_by_spin–orbit_coupling_in_eV": 1.27, "least_direct_gap_by_G₀W₀_plus_r²SCAN's_shift_by_spin–orbit_coupling_in_eV": 1.71, "excess_of_the_least_direct_gap_over_the_band_gap_by_G₀W₀_plus_r²SCAN's_shift_by_spin–orbit_coupling_in_eV": 0.44}, "notes_on_the_results": {"notes": ["Band gap in G₀W₀, with spin–orbit coupling: 1.27 eV, indirect, from Γ to a point near k = (0.18, 0.18, 0). The least direct gap is 1.71 eV, at K. Here k is in the reciprocal axes of the conventional cell. Without the coupling the band gap is 1.28 eV. The steps and the error that follow are of that gap.", "In r²SCAN without rVV10, G₀W₀'s two edge states lie 1.00 eV apart. With bare exact exchange in place of r²SCAN's exchange and correlation they would lie 5.4 eV apart, so screening takes back 4.1 eV. The quasiparticles' weights Z are 0.74 at the top and 0.75 at the bottom.", "Convergence: 243 k-points, with the screening and the empty bands cut off at 100 eV, give an unconverged 1.21 eV. Extrapolating the mesh, from 98 and 243 points, changes that by 0.00 eV. Extrapolating the basis, by runs with harder PAW files and cutoffs of up to 260 eV on a coarser mesh, and by a remainder that is fitted to higher cutoffs in small cells, changes it by +0.06 eV. An edge lies between the mesh's points, where the correction is interpolated. The numerical error is about ±0.07 eV, mostly from the basis."], "on_the_method": {"caveats": ["An edge lies between the mesh's points, where the correction is interpolated. The numerical error is about ±0.07 eV, mostly from the basis."], "uncertainty_of_the_calculation": {"band gap": "0.07 eV"}}}, "run_times": {"this_calculation": ["G₀W₀@r²SCAN quasiparticle energies with their ground state, 5 runs (6 atoms): from 12 s (9 k-points, 349 bands, 105 eV screening cutoff) to 17 min (98 k-points, 327 bands, 100 eV screening cutoff) on 4 vCPUs, summing to 22 min.", "G₀W₀@r²SCAN quasiparticle energies with their ground state (6 atoms, 243 k-points, 327 bands, 100 eV screening cutoff): 18 min on 16 vCPUs (Intel Xeon).", "r²SCAN+rVV10 single point with band energies, 2 runs (6 atoms, 300 k-points): 6 s (bands at 2 k-points) and 9 s (bands at 37 k-points) on 4 vCPUs (Intel Xeon).", "r²SCAN single point, 2 runs (6 atoms): 7 s (98 k-points) and 13 s (363 k-points) on 4 vCPUs (Intel Xeon).", "r²SCAN single point with band energies, 3 runs (6 atoms, 98 k-points): from 4 s (bands at 70 k-points) to 11 s (bands at 18 k-points) on 4 vCPUs, summing to 25 s.", "r²SCAN+SOC single point with band energies (6 atoms, 98 k-points, with a search for the band edges over many further k-points): 39 s on 16 vCPUs (Intel Xeon).", "Together these used 6.5 vCPU-hours."]}}